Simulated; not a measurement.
{"formula": "Ba2IrAl2", "space_group": "R-3m", "property": "relaxed structure and formation energy", "method": {"name": "r²SCAN", "program": "dft", "known_error": "On alloys and other crystals with few anions or none in our tests, it missed measured formation enthalpies by 0.05 eV per atom and volumes by 1.5% on average. Its competing phases and elements may have used any of our builds. Put on one zero, their energies agreed within 0.13 meV per atom in nine of ten, but about one magnetic run in fifty ended in another state."}, "notes": ["The values with spin–orbit coupling rest on a further run, with no atom moved and the spins started along c. All the others leave it out.", "The hull is built from a list of measured and predicted phases of these elements, in the same method. Most of those were relaxed by a learned potential and then loosely by DFT, which in a few left the potential's cell as it was.", "In our tests the cohesive energies of 22 transition metals missed by 0.4 eV per atom on average, and a compound carries its elements' errors in proportion.", "The states at the Fermi level are averaged over about 0.1 eV.", "The formation energy is relative to bcc Ba, fcc Ir and fcc Al.", "Our list of phases has no other structure of this formula, so none was compared.", "r²SCAN can give a metal moments that are too large, or that the real one lacks, and can choose the wrong order."], "structure": {"cell": {"a": 4.319, "c": 29.687}, "sites": [["Ba", "6c", 0, 0, 0.4326], ["Ir", "3a", 0, 0, 0], ["Al", "6c", 0, 0, 0.3167]], "relaxed_in": "r²SCAN", "before_relaxation": {"source": "a calculated one from the Alexandria database", "space_group": "R-3m", "cell": {"a": 4.331, "c": 30.393}, "sites": [["Ba", "6c", 0, 0, 0.4297], ["Ir", "3a", 0, 0, 0], ["Al", "6c", 0, 0, 0.3158]]}}, "values": {"formation_energy_eV_per_atom": -0.522, "energy_above_hull_meV_per_atom": 26, "cohesive_energy_eV_per_atom": 4.2, "band_gap_eV": 0.0, "states_at_fermi_level_per_eV_per_atom": 0.57, "unenhanced_sommerfeld_coefficient_mJ_per_K2_per_mol_of_atoms": 1.35, "density_g_per_cm3": 5.41, "volume_Å3_per_atom": 31.97, "magnetic_order": "antiferromagnetic", "kind_of_order_is_decided_in_this_method": true, "net_moment_μB_per_formula_unit": 0.0, "formation_energy_with_spin_orbit_eV_per_atom": -0.518, "band_gap_with_spin_orbit_eV": 0.0, "states_at_fermi_level_with_spin_orbit_per_eV_per_atom": 0.55, "dimensions_of_bonding": 3, "is_polar": false, "nearest_neighbours_Å": {"Ir–Al": 2.54, "Ba–Al": 3.44}, "neighbours": {"Ba": "4 Al (1 at 3.44 and 3 at 3.50 Å), 3 Ir at 3.86 Å and 7 Ba (1 at 4.00 and 6 at 4.32 Å)", "Ir": "6 Al at 2.54 Å", "Al": "3 Ir at 2.54 Å, 3 Al at 2.68 Å and 4 Ba (1 at 3.44 and 3 at 3.50 Å)"}, "lowest_mixture_of_other_formulas": [{"formula": "BaIrAl2", "space_group": "Cmcm", "share_of_atoms": 0.8, "formation_energy_eV_per_atom": -0.686, "structure_is_by_analogy": true}, {"formula": "Ba", "share_of_atoms": 0.2}], "energy_above_that_mixture_meV_per_atom": 26}, "notes_on_the_results": {"notes": ["DFT reaches this structure both by itself and after a learned potential has taken the relaxation's first steps. No distortion of lower symmetry was looked for, except any that an order of spins or orbitals brings, so the crystal may be unstable against one."]}, "run_times": {"relaxation_and_ground_state": ["The learned potential PET-MAD, first guess at the structure, which DFT may not use (5 atoms): 13 s on 4 vCPUs (AMD EPYC).", "r²SCAN single point, 9 runs: from 6 s (5 atoms, 242 k-points, light settings) to 24 s (5 atoms, 675 k-points, spin-polarised) on 4 vCPUs, summing to 1.8 min.", "r²SCAN single point, 3 runs (10 atoms, spin-polarised): from 8 s to 15 s (both of those: 128 k-points, light settings) on 16 vCPUs (AMD EPYC), summing to 34 s.", "r²SCAN relaxation, 2 runs (spin-polarised): 14 s (5 atoms, 338 k-points, 5 steps) and 23 s (10 atoms, 169 k-points, 7 steps) on 16 vCPUs (AMD EPYC).", "r²SCAN relaxation, 2 runs (5 atoms): 15 s (100 k-points, spin-polarised, 4 steps) and 22 s (338 k-points, 5 steps) on 4 vCPUs.", "r²SCAN single point with band energies (10 atoms, 361 k-points, bands at 88 k-points, spin-polarised): 20 s on 16 vCPUs (AMD EPYC).", "r²SCAN single point with density of states (10 atoms, 64 k-points, 512-point k-mesh for the density of states, spin-polarised): 14 s on 16 vCPUs (AMD EPYC).", "r²SCAN+SOC single point with density of states (10 atoms, 64 k-points, 512-point k-mesh for the density of states): 33 s on 16 vCPUs (AMD EPYC).", "Together these used 47 vCPU-minutes."]}}